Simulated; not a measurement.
{"formula": "HfPtGa5", "space_group": "P4/mmm", "property": "electric field gradients and quadrupole couplings", "method": {"name": "r²SCAN", "program": "dft", "known_error": "These runs use's own PAW data, which differ from the ground state's."}, "notes": ["The gradients are for atoms at rest. Vzz is the tensor's principal value of largest size. A coupling is the size of eQVzz/h, for the isotope's tabulated quadrupole moment Q (Stone, IAEA, INDC(NDS)-0833, 2021). A site's number counts its element's sites in the structure's order.", "Spin–orbit coupling is left out, which can move the gradients at and beside Hf and Pt. In our tests it moved some heavy elements' by next to nothing, and Bi's in Bi₂Se₃ by over half.", "We haven't compared a gradient at Pt with measurement, so the known error doesn't cover it."], "caution": "Some of these results are doubtful; see the notes after them.", "structure": {"cell": {"a": 4.271, "c": 6.593}, "sites": [["Hf", "1a", 0, 0, 0], ["Pt", "1b", 0, 0, 0.5], ["Ga", "1c", 0.5, 0.5, 0], ["Ga", "4i", 0, 0.5, 0.2861]], "relaxed_in": "r²SCAN", "starting_structure": "a calculated one from the Alexandria database"}, "values": {"sites": {"Hf": {"Vzz_1e21_V_per_m2": -6.71, "asymmetry": 0.0, "isotope": "177Hf", "quadrupole_coupling_size_MHz": 547, "highest_NQR_line_MHz": 117}, "Pt": {"Vzz_1e21_V_per_m2": 3.67, "asymmetry": 0.0, "Vzz_axis": "along c"}, "Ga1": {"Vzz_1e21_V_per_m2": 3.24, "asymmetry": 0.0, "isotope": "69Ga", "quadrupole_coupling_size_MHz": 13.4, "highest_NQR_line_MHz": 6.69}, "Ga2": {"Vzz_1e21_V_per_m2": 11.9, "asymmetry": 0.29, "isotope": "69Ga", "quadrupole_coupling_size_MHz": 49.1, "highest_NQR_line_MHz": 24.9}}}, "ground_state": {"method": "r²SCAN", "program": "dft", "energy_above_hull_meV_per_atom": 79, "magnetic_order": "none"}, "notes_on_the_results": {"notes": ["By Löwdin's projections in the DFT code, Pt's d orbitals hold 8.95 electrons, and dxy + dx²−y² − (dxz + dyz)/2 − dz² is −0.01, with z along the axis of Vzz. These counts move charge from anions to cations, so they compare only between sites with like neighbours, and to about 0.03 electron. A positive imbalance makes Vzz more positive, but uneven p orbitals, which aren't counted, often outweigh it.", "The gradient at Pt is what is left of large parts that cancel.", "At Hf, Ga1 and Ga2, a coarser mesh of k-points may change the gradient by up to a quarter, or by 0.04 × 10²¹ V/m² where it is small."]}, "run_times": {"this_property": ["r²SCAN single point with electric field gradients (7 atoms, 3,200 k-points): 79 s on 4 vCPUs (Intel Xeon).", "r²SCAN single point with electric field gradients on a coarser k-mesh as a check (7 atoms, 1,536 k-points): 15 s on 4 vCPUs (Intel Xeon).", "r²SCAN single point (7 atoms, 720 k-points): 24 s on 4 vCPUs (Intel Xeon).", "Together these used 7.9 vCPU-minutes."]}}